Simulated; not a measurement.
{"formula": "SnSb2F8", "space_group": "C2/m", "property": "electric field gradients and quadrupole couplings", "method": {"name": "r²SCAN+rVV10", "program": "dft", "known_error": "In our tests on 74 crystals, 83 quadrupole couplings of various elements lay typically 10% from the measured ones, and within 25% four times in five, though small ones can be far off."}, "notes": ["The gradients are for atoms at rest. Vzz is the tensor's principal value of largest size. A coupling is the size of eQVzz/h, for the isotope's tabulated quadrupole moment Q (Stone, IAEA, INDC(NDS)-0833, 2021). A site's number counts its element's sites in the structure's order.", "Spin–orbit coupling is left out, which can move the gradients at and beside Sn and Sb. In our tests it moved some heavy elements' by next to nothing, and Bi's in Bi₂Se₃ by over half.", "The remaining notes are on the crystal's structure and ground state.", "The gap of a halide in r²SCAN+rVV10 is typically 25 to 35% too narrow, by our tests."], "caution": "Some of these results are doubtful; see the notes after them.", "values": {"sites": {"Sn": {"Vzz_1e21_V_per_m2": -12.5, "asymmetry": 0.77}, "Sb": {"Vzz_1e21_V_per_m2": -27.8, "asymmetry": 0.84, "Vzz_axis": "at 61° to its shortest bond (to F)", "isotope": "121Sb", "quadrupole_coupling_size_MHz": 366, "highest_NQR_line_MHz": 99.2}, "F1": {"Vzz_1e21_V_per_m2": 9.02, "asymmetry": 0.02}, "F2": {"Vzz_1e21_V_per_m2": 8.51, "asymmetry": 0.32}, "F3": {"Vzz_1e21_V_per_m2": 9.68, "asymmetry": 0.61}}}, "structure": {"cell": {"a": 10.718, "b": 7.467, "c": 4.637, "beta": 103.31}, "sites": [["Sn", "2a", 0, 0, 0], ["Sb", "4i", 0.3069, 0, 0.5377], ["F", "4i", 0.1239, 0, 0.657], ["F", "4i", 0.4077, 0, 0.222], ["F", "8j", 0.1968, 0.1746, 0.2509]], "relaxed_in": "r²SCAN+rVV10", "starting_structure": "a calculated one from the Alexandria database"}, "ground_state": {"method": "r²SCAN+rVV10", "program": "dft", "energy_above_hull_meV_per_atom": 120, "magnetic_order": "none"}, "notes_on_the_results": {"notes": ["By Löwdin's projections, Sb's p orbital along the axis of Vzz holds 0.62 electrons, and the two across it 0.42 each on average. These counts move charge from anions to cations, so they compare only between sites with like neighbours, and to about 0.03 electron. In our tests an imbalance of under 0.2 electron followed the gradient poorly.", "Where the asymmetry is near 1, Vzz's sign and axis say little."]}, "run_times": {"this_property": ["r²SCAN+rVV10 single point with electric field gradients (11 atoms, 200 k-points): 6 s on 16 vCPUs (AMD EPYC).", "r²SCAN+rVV10 single point (11 atoms, 200 k-points): 8 s on 16 vCPUs (AMD EPYC).", "Together these used 3.7 vCPU-minutes."]}}